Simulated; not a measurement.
{"formula": "CsPb2Cl5", "space_group": "I4/mcm", "property": "large polarons", "method": {"name": "r²SCAN+rVV10, by Fröhlich's model and Feynman's solution of it, from the band masses, the Born charges and the vibrations at Γ, with the response to a field in r²SCAN", "program": "dft", "known_error": "In our tests on six simple semiconductors and halides, the electrons' coupling lay within 20% of the value that follows from measurements in five (listed by Devreese, arXiv:cond-mat/0004497) and was half of it in CuCl (whose measured phonon we took from memory), and holes, edges of d or f bands and compounds of Pb, Bi or Po weren't tested."}, "notes": ["Spin–orbit coupling is left out. Where an edge is made of the levels of Pb, other than s levels, it can change that carrier's mass severalfold, and the other values change with the mass.", "Masses are in electron masses, at the polar phonons' energy from each band edge, and α is the Fröhlich coupling. The model leaves out short-range forces, which can trap a carrier whatever its α.", "Here k is in the reciprocal vectors of the cell that is given.", "The remaining notes are on the crystal's structure and ground state.", "Without spin–orbit coupling, the gap in r²SCAN+rVV10 of a halide of Tl or Pb is typically about 10% too narrow.", "With spin–orbit coupling a gap in r²SCAN+rVV10 is usually too narrow, so it needn't be nearer the real one than the gap without."], "values": {"electron_frohlich_coupling": 4.94, "electron_polaron_binding_meV": 107, "electron_polaron_mass_m_e": null, "hole_frohlich_coupling": null, "hole_polaron_binding_meV": null, "hole_polaron_mass_m_e": null, "mean_longitudinal_polar_phonon_meV": 20}, "structure": {"cell": {"a": 8.083, "c": 14.506}, "sites": [["Cs", "4a", 0, 0, 0.25], ["Pb", "8h", 0.1651, 0.6651, 0], ["Cl", "4c", 0, 0, 0], ["Cl", "16l", 0.1537, 0.6537, 0.3725]], "relaxed_in": "r²SCAN+rVV10", "starting_structure": "a measured one from the Crystallography Open Database"}, "ground_state": {"method": "r²SCAN+rVV10", "program": "dft", "energy_above_hull_meV_per_atom": 0, "magnetic_order": "none"}, "notes_on_the_results": {"notes": ["ε∞ is 3.78 and ε₀ is 24.6, and 1/ε∞ − 1/ε₀, as a mean over directions, is 0.217. The longitudinal polar modes that screen most lie between 13 and 27 meV.", "Electrons, at the zone-boundary point k = (0, 0, 1): the conductivity mass is 0.60, and α uses ⟨√m⟩² = 0.76. Summed over the polar modes, α is 4.94, and with a mean phonon of 20 meV the length √(ħ/2mω) is 15.8 Å. The polaron is bound by 107 meV, and its mass is 3.8. With the band's anisotropy, the coupling adds to the polaron's mass, to first order, as α = 6.43 would in a round band. By direction and band, the masses run from about 0.39 to 7.0 or more, so one mass stands for them only roughly. The polaron's mass counts as no value, since at so strong a coupling it rises steeply with any error in α, and the carrier may trap itself. Another valley at the zone-boundary point k = (0.5, 0.5, 0), 0.12 eV further from the gap, is left out. At 0.43 Å⁻¹ from this edge the band is still within 0.05 eV of it, so these carriers' values are rough.", "Holes, at a point near k = (0.27, 0.24, 1): the conductivity mass is 2.5, and α uses ⟨√m⟩² = 3.1. Summed over the polar modes, α is 10.03, and with a mean phonon of 21 meV the length √(ħ/2mω) is 7.7 Å. The polaron is bound by 279 meV, and its mass is 650. With the band's anisotropy, the coupling adds to the polaron's mass, to first order, as α = 14.53 would in a round band. By direction and band, the masses run from about 1.0 to 21 or more, so one mass stands for them only roughly. The polaron's binding and mass are unsure, since so strongly coupled a carrier may well trap itself and hop, which a large polaron's model doesn't describe. None of these numbers for the holes counts as a value, since in some directions their band turns back short of the energy at which its mass is fitted, so that the fitted masses jump from one direction to the next, and since in r²SCAN+rVV10 another valley, or a flat stretch of the band, lies within 0.05 eV of their edge, and the model leaves that out.", "Each band within 0.12 eV of an edge is calculated out to 0.4 Å⁻¹ from it, and interpolated smoothly between the calculated directions. The conductivity mass is from the carriers' mean squared speed in those bands, by Boltzmann's weights. Their kT is set to two fifths of the phonons' energy, so that a parabolic band's current would be carried at that energy.", "For the coupling and the range of masses, a band is taken as a parabola in each direction, which understates α and the polaron's mass where it flattens further out. Where it doesn't reach the phonons' energy, the parabola is fitted where it comes nearest to that, and is rough. In the coupling, a split-off band counts by its Boltzmann factor at 300 K, or is left out if it's over 0.04 eV away and flat in some direction. A polaron's mass is the conductivity mass times the factor that Feynman's whole solution gives for the ellipsoid that best fits its band."]}, "run_times": {"this_property": ["r²SCAN+rVV10 finite-difference Γ-point phonons with their ground state (16 atoms, 3×3×3 k-mesh): 33 s on 16 vCPUs (AMD EPYC).", "r²SCAN DFPT permittivity and Born charges with their ground state (16 atoms, 3×3×3 k-mesh, further k-points of its own for the field's response): 16 s on 16 vCPUs (AMD EPYC).", "r²SCAN+rVV10 single point with band energies, 2 runs (16 atoms, 3×3×3 k-mesh): 11 s (bands at 49 k-points) and 18 s (bands at 197 k-points) on 16 vCPUs (AMD EPYC).", "r²SCAN+rVV10 single point with band energies, 4 runs (16 atoms, 3×3×3 k-mesh): from 10 s (bands at 4 k-points) to 18 s (bands at 14 k-points) on 4 vCPUs (AMD EPYC), summing to 55 s.", "Together these used 24 vCPU-minutes."]}}